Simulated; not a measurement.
{"formula": "KSi2P3", "space_group": "C2/c", "property": "point defect", "of": {"defect": "K vacancy", "site": ["K", "8f", 0.0791, 0.1877, 0.0678]}, "method": {"name": "HSE06 supercell at one k-point, with the atoms held where r²SCAN left them after a search in PBEsol, and corrected for its size", "program": "VASP 6.6.1, with our DFT code for the band gap and the permittivities, and pydefect 0.10.1 for the correction", "known_error": "This sort of defect wasn't checked systematically, but donors' levels deeper than 0.1 eV were 0.3 eV from measured ones on average, and anion vacancies' 0.5 eV; it binds localised holes less deeply than our study in r²SCAN, by up to 2 eV in the widest gaps."}, "notes": ["Charges from +1 to −1 were calculated, in a supercell of 96 atoms whose images lie 10.2 Å apart. There, at one mean-value k-point, away from Γ, VASP relaxed eleven defect structures with PBEsol, and then, with r²SCAN, the best at each charge that the defect held. A relaxation stops, often at its first step in the second functional, once it is predicted to gain under 4 meV more in the first or 8 meV in the second, and that gain is counted. One that runs out of steps may have up to 50 meV left. The size correction (after Kumagai and Oba) uses a static permittivity of 8.9 to 11.3 by axis. Of two sites it is on the one that is lowest at a charge of −1, by 0.04 eV in PBEsol. Its other charges were started only there, and on another site its levels may differ.", "The remaining notes are on the crystal's structure and ground state.", "The gap in r²SCAN is typically 20 to 30% too narrow, by our tests."], "structure": {"cell": {"a": 10.17, "b": 10.169, "c": 21.15, "beta": 96.91}, "sites": [["K", "8f", 0.0791, 0.1877, 0.0678], ["K", "8f", 0.1703, 0.4371, 0.432], ["Si", "4e", 0, 0.0605, 0.25], ["Si", "4e", 0, 0.5643, 0.25], ["Si", "8f", 0.0311, 0.1876, 0.874], ["Si", "8f", 0.2191, 0.4376, 0.6265], ["Si", "8f", 0.2481, 0.1876, 0.75], ["P", "8f", 0.0786, 0.3129, 0.5637], ["P", "8f", 0.1019, 0.4306, 0.185], ["P", "8f", 0.1155, 0.0554, 0.6838], ["P", "8f", 0.1345, 0.1942, 0.3151], ["P", "8f", 0.1487, 0.3197, 0.8162], ["P", "8f", 0.1719, 0.0624, 0.9364]], "relaxed_in": "r²SCAN", "starting_structure": "a measured one from the Crystallography Open Database"}, "values": {"host_band_gap_eV": 1.68, "stable_charges": [0, -1], "further_charges_may_be_stable": true, "transition_levels": [{"charges": "0/-1", "above_valence_band_eV": 0.3, "below_conduction_band_eV": 1.38}]}, "ground_state": {"method": "r²SCAN", "program": "our DFT code", "energy_above_hull_meV_per_atom": 0, "magnetic_order": "none"}, "notes_on_the_results": {"notes": ["VASP then ran HSE06 on three of the defect's structures and on the perfect cell, with the atoms held. Those are the states that were stable in r²SCAN or might become so, and the hybrid hasn't tested any other charge. The valence-band top is the perfect cell's highest level, moved by r²SCAN's step from its k-point to the true top, and the gap of 1.7 eV is HSE06's by our DFT code.", "As the Fermi level rises through the gap, the defect's charge goes from 0 to −1. (0/−1) lies 0.30 eV above the valence-band top and 1.38 eV below the conduction-band bottom. No positive state was found to be stable in the gap (but no starting structure put a second hole into the first one's distortion).", "Counting from the valence-band top, the study from r²SCAN's energies, in the same gap, has (0/−1) at 0.35 eV. That study's energy at a charge of 0 isn't plain r²SCAN's, whose self-interaction tends to spread a carrier. The trapped hole's energy is taken from its orbital, as calculated in the same structure without that carrier.", "At a charge of −1, its 8 nearest P (at first 3.29 to 3.60 Å away) move about 0.05 Å outwards, and its 2 nearest K (at first 3.60 Å away) move about 0.35 Å inwards. At a charge of 0, with one unpaired electron and 62% of the atoms' spin on one P, its 8 nearest P (at first 3.29 to 3.60 Å away) move by under 0.05 Å on average, and its 2 nearest K (at first 3.60 Å away) move about 0.35 Å inwards.", "With self-interaction taken out, the study in r²SCAN traps a hole 0.35 eV from the valence-band top, at a charge of 0. Methods can differ by half an eV or more on such a carrier, even on one structure."]}, "run_times": {"this_property": ["Our DFT code, r²SCAN single point (48 atoms, 15 k-points): 9 s on 16 vCPUs (AMD EPYC).", "Our DFT code, HSE06 single point with band energies (48 atoms, 9 k-points, bands at 1 k-point): 3.2 min on 32 vCPUs (Intel Xeon).", "Our DFT code, r²SCAN single point with band energies (48 atoms, 18 k-points, bands at 4 k-points): 28 s on 4 vCPUs (Intel Xeon 6975P-C).", "Our DFT code, r²SCAN DFPT Γ-point phonons, permittivity and Born charges with their ground state (48 atoms, 24 k-points, further k-points of its own for the field's response): 5.1 min on 16 vCPUs (AMD EPYC).", "pydefect, finite-size charge corrections, 19 runs: 2 to 6 s each on 4 vCPUs, summing to 50 s.", "Its runs, timed or not, include those on the perfect crystal, and the semilocal search for the defect's structures."]}}